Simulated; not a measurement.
{"formula": "Sr3Ir2Zn3", "space_group": "Cmcm", "property": "electric field gradients and quadrupole couplings", "method": {"name": "r²SCAN", "program": "dft", "known_error": "These runs use's own PAW data, which differ from the ground state's."}, "notes": ["The gradients are for atoms at rest. Vzz is the tensor's principal value of largest size. A coupling is the size of eQVzz/h, for the isotope's tabulated quadrupole moment Q (Stone, IAEA, INDC(NDS)-0833, 2021). A site's number counts its element's sites in the structure's order.", "Spin–orbit coupling is left out, which can move the gradients at and beside Ir. In our tests it moved some heavy elements' by next to nothing, and Bi's in Bi₂Se₃ by over half."], "caution": "Some of these results are doubtful; see the notes after them.", "values": {"sites": {"Sr1": {"Vzz_1e21_V_per_m2": 5.57, "asymmetry": 0.14, "isotope": "87Sr", "quadrupole_coupling_size_MHz": 41.1, "highest_NQR_line_MHz": 6.83}, "Sr2": {"Vzz_1e21_V_per_m2": 6.39, "asymmetry": 0.92, "isotope": "87Sr", "quadrupole_coupling_size_MHz": 47.2, "highest_NQR_line_MHz": 7.29}, "Ir": {"Vzz_1e21_V_per_m2": 11.0, "asymmetry": 0.95, "Vzz_axis": "at 88° to its shortest bond (to Zn)", "isotope": "191Ir", "quadrupole_coupling_size_MHz": 216, "highest_NQR_line_MHz": 123}, "Zn1": {"Vzz_1e21_V_per_m2": -10.7, "asymmetry": 0.48, "isotope": "67Zn", "quadrupole_coupling_size_MHz": 31.7, "highest_NQR_line_MHz": 9.12}, "Zn2": {"Vzz_1e21_V_per_m2": 6.48, "asymmetry": 0.32, "isotope": "67Zn", "quadrupole_coupling_size_MHz": 19.1, "highest_NQR_line_MHz": 5.63}}}, "structure": {"cell": {"a": 4.354, "b": 11.152, "c": 15.942}, "sites": [["Sr", "4c", 0, 0.1405, 0.25], ["Sr", "8f", 0, 0.4351, 0.1043], ["Ir", "8f", 0, 0.2715, 0.6097], ["Zn", "4c", 0, 0.8299, 0.25], ["Zn", "8f", 0, 0.1735, 0.0377]], "relaxed_in": "r²SCAN", "starting_structure": "a calculated one from the Alexandria database"}, "ground_state": {"method": "r²SCAN", "program": "dft", "energy_above_hull_meV_per_atom": 8, "magnetic_order": "none"}, "notes_on_the_results": {"notes": ["By Löwdin's projections in the DFT code, Ir's d orbitals hold 8.50 electrons, and dxy + dx²−y² − (dxz + dyz)/2 − dz² is −0.03, with z along the axis of Vzz. These counts move charge from anions to cations, so they compare only between sites with like neighbours, and to about 0.03 electron. A positive imbalance makes Vzz more positive, but uneven p orbitals, which aren't counted, often outweigh it.", "The gradient at Ir is less sure than the known error says.", "At Sr1, Sr2, Zn1 and Zn2, a coarser mesh of k-points may change the gradient by up to a quarter, or by 0.04 × 10²¹ V/m² where it is small.", "Where the asymmetry is near 1, Vzz's sign and axis say little."]}, "run_times": {"this_property": ["r²SCAN single point with electric field gradients (16 atoms, 480 k-points): 3.7 min on 4 vCPUs (Intel Xeon).", "r²SCAN single point with electric field gradients on a coarser k-mesh as a check (16 atoms, 288 k-points): 99 s on 4 vCPUs (Intel Xeon).", "r²SCAN single point (16 atoms, 288 k-points): 26 s on 16 vCPUs (AMD EPYC).", "Together these used 28 vCPU-minutes."]}}